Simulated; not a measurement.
{"series": "Core levels after adsorption of Hacac on bare Cu", "what_changes": "the face", "about": "These values are gathered from the members' own records, and the series may have further members that aren't given here. A pair of members is compared in the methods that have both. The methods disagree on it if two put it in opposite orders, each by more than any stated margin, and it's otherwise too close to tell if one is within that margin. Signs are counted likewise. A percentage is null where the mean size is within the margin. Agreement between methods doesn't show that they're right.", "quantities": [{"quantity": "O 1s binding energy from the Fermi level, in eV", "methods_and_checks": ["Plane-wave PAW DFT in VASP 6.6.1, as the difference of total energies with and without a core hole, corrected on a surface for the hole's periodic images. Each functional takes the same structure, which r²SCAN+rVV10 in our DFT code relaxed, mostly from a learned potential's proposal. Each element's binding energies are tied to one measured line, so the functionals' agreement on their size shows little, and it's their changes between members that test them. The runs have a frozen core, and on our test molecules r²SCAN's 2p shifts of Al, Si, P and S were on average 6 to 7% larger than all-electron PySCF's, by up to 0.6 eV, and some metals' were off by as large a share or more. A small shift whose initial- and final-state parts nearly cancel can be off by a larger one. A member with unlike atoms of an element gives the sort that its note names. Unless the quantity names an element, that atom can be of another element from one member to the next, as the one that binds comes first. Outside metals each face has its own zero, its vacuum level, so a change of binding energy between faces includes that of their potentials, and spectra wouldn't show it as it stands. Members can differ in their site and coverage, and their own records have the known errors."], "members": [{"member": "bare Cu(111)", "note": "1s of O in Hacac, bonded to C, and to Cu of the surface; its sort is unchecked against measurements", "r²SCAN": 531.33, "RPBE": 531.24, "PBEsol": 531.35}, {"member": "bare Cu(100)", "note": "1s of O in Hacac, bonded to C, and to Cu of the surface; its sort is unchecked against measurements", "r²SCAN": 530.76, "RPBE": 530.75, "PBEsol": 530.9}], "agreement": {"margin": 0.1, "all methods": {"on_each_member's_sign": {"agree": 2, "disagree": 0}, "on_each_pair's_order": {"agree": 1, "disagree": 0}}, "RPBE against r²SCAN": {"on_each_member's_sign": {"agree": 2, "disagree": 0}, "on_each_pair's_order": {"agree": 1, "disagree": 0}, "mean_difference": -0.05, "mean_absolute_difference_as_percent_of_the_mean_size": 0.0, "mean_absolute_difference_in_changes_between_members_as_percent_of_their_mean_size": 14.0}, "PBEsol against r²SCAN": {"on_each_member's_sign": {"agree": 2, "disagree": 0}, "on_each_pair's_order": {"agree": 1, "disagree": 0}, "mean_difference": 0.08, "mean_absolute_difference_as_percent_of_the_mean_size": 0.0, "mean_absolute_difference_in_changes_between_members_as_percent_of_their_mean_size": 21.1}}}, {"quantity": "shift from free Hacac's O bonded to C, in eV", "methods_and_checks": ["Plane-wave PAW DFT in VASP 6.6.1, as the difference of total energies with and without a core hole, corrected on a surface for the hole's periodic images. Each functional takes the same structure, which r²SCAN+rVV10 in our DFT code relaxed, mostly from a learned potential's proposal. Each element's binding energies are tied to one measured line, so the functionals' agreement on their size shows little, and it's their changes between members that test them. The runs have a frozen core, and on our test molecules r²SCAN's 2p shifts of Al, Si, P and S were on average 6 to 7% larger than all-electron PySCF's, by up to 0.6 eV, and some metals' were off by as large a share or more. A small shift whose initial- and final-state parts nearly cancel can be off by a larger one. A member with unlike atoms of an element gives the sort that its note names. Unless the quantity names an element, that atom can be of another element from one member to the next, as the one that binds comes first. Outside metals each face has its own zero, its vacuum level, so a change of binding energy between faces includes that of their potentials, and spectra wouldn't show it as it stands. Members can differ in their site and coverage, and their own records have the known errors."], "members": [{"member": "bare Cu(111)", "note": "1s of O in Hacac, bonded to C, and to Cu of the surface; counted from free Hacac's O bonded to C; its sort is unchecked against measurements", "r²SCAN": -1.03, "RPBE": -1.28, "PBEsol": -1.06}, {"member": "bare Cu(100)", "note": "1s of O in Hacac, bonded to C, and to Cu of the surface; counted from free Hacac's O bonded to C; its sort is unchecked against measurements", "r²SCAN": -1.87, "RPBE": -2.01, "PBEsol": -1.75}], "agreement": {"margin": 0.1, "all methods": {"on_each_member's_sign": {"agree": 2, "disagree": 0}, "on_each_pair's_order": {"agree": 1, "disagree": 0}}, "RPBE against r²SCAN": {"on_each_member's_sign": {"agree": 2, "disagree": 0}, "on_each_pair's_order": {"agree": 1, "disagree": 0}, "mean_difference": -0.195, "mean_absolute_difference_as_percent_of_the_mean_size": 13.4, "mean_absolute_difference_in_changes_between_members_as_percent_of_their_mean_size": 13.1}, "PBEsol against r²SCAN": {"on_each_member's_sign": {"agree": 2, "disagree": 0}, "on_each_pair's_order": {"agree": 1, "disagree": 0}, "mean_difference": 0.045, "mean_absolute_difference_as_percent_of_the_mean_size": 5.2, "mean_absolute_difference_in_changes_between_members_as_percent_of_their_mean_size": 17.9}}}, {"quantity": "C 1s binding energy from the Fermi level, in eV", "methods_and_checks": ["Plane-wave PAW DFT in VASP 6.6.1, as the difference of total energies with and without a core hole, corrected on a surface for the hole's periodic images. Each functional takes the same structure, which r²SCAN+rVV10 in our DFT code relaxed, mostly from a learned potential's proposal. Each element's binding energies are tied to one measured line, so the functionals' agreement on their size shows little, and it's their changes between members that test them. The runs have a frozen core, and on our test molecules r²SCAN's 2p shifts of Al, Si, P and S were on average 6 to 7% larger than all-electron PySCF's, by up to 0.6 eV, and some metals' were off by as large a share or more. A small shift whose initial- and final-state parts nearly cancel can be off by a larger one. A member with unlike atoms of an element gives the sort that its note names. Unless the quantity names an element, that atom can be of another element from one member to the next, as the one that binds comes first. Outside metals each face has its own zero, its vacuum level, so a change of binding energy between faces includes that of their potentials, and spectra wouldn't show it as it stands. Members can differ in their site and coverage, and their own records have the known errors."], "members": [{"member": "bare Cu(111)", "note": "1s of C in Hacac, bonded to O and 2 C; its sort is unchecked against measurements", "r²SCAN": 285.86, "RPBE": 285.69, "PBEsol": 285.84}, {"member": "bare Cu(100)", "note": "1s of C in Hacac, bonded to O and 2 C, and to Cu of the surface; its sort is unchecked against measurements", "r²SCAN": 285.0, "RPBE": 285.04, "PBEsol": 285.21}], "agreement": {"margin": 0.1, "all methods": {"on_each_member's_sign": {"agree": 2, "disagree": 0}, "on_each_pair's_order": {"agree": 1, "disagree": 0}}, "RPBE against r²SCAN": {"on_each_member's_sign": {"agree": 2, "disagree": 0}, "on_each_pair's_order": {"agree": 1, "disagree": 0}, "mean_difference": -0.065, "mean_absolute_difference_as_percent_of_the_mean_size": 0.0, "mean_absolute_difference_in_changes_between_members_as_percent_of_their_mean_size": 24.4}, "PBEsol against r²SCAN": {"on_each_member's_sign": {"agree": 2, "disagree": 0}, "on_each_pair's_order": {"agree": 1, "disagree": 0}, "mean_difference": 0.095, "mean_absolute_difference_as_percent_of_the_mean_size": 0.0, "mean_absolute_difference_in_changes_between_members_as_percent_of_their_mean_size": 26.7}}}, {"quantity": "shift from free Hacac's C bonded to O and 2 C, in eV", "methods_and_checks": ["Plane-wave PAW DFT in VASP 6.6.1, as the difference of total energies with and without a core hole, corrected on a surface for the hole's periodic images. Each functional takes the same structure, which r²SCAN+rVV10 in our DFT code relaxed, mostly from a learned potential's proposal. Each element's binding energies are tied to one measured line, so the functionals' agreement on their size shows little, and it's their changes between members that test them. The runs have a frozen core, and on our test molecules r²SCAN's 2p shifts of Al, Si, P and S were on average 6 to 7% larger than all-electron PySCF's, by up to 0.6 eV, and some metals' were off by as large a share or more. A small shift whose initial- and final-state parts nearly cancel can be off by a larger one. A member with unlike atoms of an element gives the sort that its note names. Unless the quantity names an element, that atom can be of another element from one member to the next, as the one that binds comes first. Outside metals each face has its own zero, its vacuum level, so a change of binding energy between faces includes that of their potentials, and spectra wouldn't show it as it stands. Members can differ in their site and coverage, and their own records have the known errors."], "members": [{"member": "bare Cu(111)", "note": "1s of C in Hacac, bonded to O and 2 C; counted from free Hacac's C bonded to O and 2 C (the mean of 2 such atoms, at 292.87 eV in r²SCAN); its sort is unchecked against measurements", "r²SCAN": -2.16, "RPBE": -2.33, "PBEsol": -2.09}, {"member": "bare Cu(100)", "note": "1s of C in Hacac, bonded to O and 2 C, and to Cu of the surface; counted from free Hacac's C bonded to O and 2 C (the mean of 2 such atoms, at 292.87 eV in r²SCAN); its sort is unchecked against measurements", "r²SCAN": -3.28, "RPBE": -3.22, "PBEsol": -2.96}], "agreement": {"margin": 0.1, "all methods": {"on_each_member's_sign": {"agree": 2, "disagree": 0}, "on_each_pair's_order": {"agree": 1, "disagree": 0}}, "RPBE against r²SCAN": {"on_each_member's_sign": {"agree": 2, "disagree": 0}, "on_each_pair's_order": {"agree": 1, "disagree": 0}, "mean_difference": -0.055, "mean_absolute_difference_as_percent_of_the_mean_size": 4.2, "mean_absolute_difference_in_changes_between_members_as_percent_of_their_mean_size": 20.5}, "PBEsol against r²SCAN": {"on_each_member's_sign": {"agree": 2, "disagree": 0}, "on_each_pair's_order": {"agree": 1, "disagree": 0}, "mean_difference": 0.195, "mean_absolute_difference_as_percent_of_the_mean_size": 7.2, "mean_absolute_difference_in_changes_between_members_as_percent_of_their_mean_size": 22.3}}}, {"quantity": "shift from free Hacac's O bonded to H and C, in eV", "methods_and_checks": ["Plane-wave PAW DFT in VASP 6.6.1, as the difference of total energies with and without a core hole, corrected on a surface for the hole's periodic images. Each functional takes the same structure, which r²SCAN+rVV10 in our DFT code relaxed, mostly from a learned potential's proposal. Each element's binding energies are tied to one measured line, so the functionals' agreement on their size shows little, and it's their changes between members that test them. The runs have a frozen core, and on our test molecules r²SCAN's 2p shifts of Al, Si, P and S were on average 6 to 7% larger than all-electron PySCF's, by up to 0.6 eV, and some metals' were off by as large a share or more. A small shift whose initial- and final-state parts nearly cancel can be off by a larger one. A member with unlike atoms of an element gives the sort that its note names. Unless the quantity names an element, that atom can be of another element from one member to the next, as the one that binds comes first. Outside metals each face has its own zero, its vacuum level, so a change of binding energy between faces includes that of their potentials, and spectra wouldn't show it as it stands. Members can differ in their site and coverage, and their own records have the known errors."], "members": [{"member": "bare Cu(111)", "note": "1s of O in Hacac, bonded to H and C; counted from free Hacac's O bonded to H and C; its sort is unchecked against measurements", "r²SCAN": -0.89, "RPBE": -1.12, "PBEsol": -0.96}, {"member": "bare Cu(100)", "note": "1s of O in Hacac, bonded to H and C, and to Cu of the surface; counted from free Hacac's O bonded to H and C; its sort is unchecked against measurements", "r²SCAN": -1.96, "RPBE": -2.05, "PBEsol": -1.82}], "agreement": {"margin": 0.1, "all methods": {"on_each_member's_sign": {"agree": 2, "disagree": 0}, "on_each_pair's_order": {"agree": 1, "disagree": 0}}, "RPBE against r²SCAN": {"on_each_member's_sign": {"agree": 2, "disagree": 0}, "on_each_pair's_order": {"agree": 1, "disagree": 0}, "mean_difference": -0.16, "mean_absolute_difference_as_percent_of_the_mean_size": 11.2, "mean_absolute_difference_in_changes_between_members_as_percent_of_their_mean_size": 13.1}, "PBEsol against r²SCAN": {"on_each_member's_sign": {"agree": 2, "disagree": 0}, "on_each_pair's_order": {"agree": 1, "disagree": 0}, "mean_difference": 0.035, "mean_absolute_difference_as_percent_of_the_mean_size": 7.4, "mean_absolute_difference_in_changes_between_members_as_percent_of_their_mean_size": 19.6}}}, {"quantity": "shift from free Hacac's C bonded to 3 H and C, in eV", "methods_and_checks": ["Plane-wave PAW DFT in VASP 6.6.1, as the difference of total energies with and without a core hole, corrected on a surface for the hole's periodic images. Each functional takes the same structure, which r²SCAN+rVV10 in our DFT code relaxed, mostly from a learned potential's proposal. Each element's binding energies are tied to one measured line, so the functionals' agreement on their size shows little, and it's their changes between members that test them. The runs have a frozen core, and on our test molecules r²SCAN's 2p shifts of Al, Si, P and S were on average 6 to 7% larger than all-electron PySCF's, by up to 0.6 eV, and some metals' were off by as large a share or more. A small shift whose initial- and final-state parts nearly cancel can be off by a larger one. A member with unlike atoms of an element gives the sort that its note names. Unless the quantity names an element, that atom can be of another element from one member to the next, as the one that binds comes first. Outside metals each face has its own zero, its vacuum level, so a change of binding energy between faces includes that of their potentials, and spectra wouldn't show it as it stands. Members can differ in their site and coverage, and their own records have the known errors."], "members": [{"member": "bare Cu(111)", "note": "1s of C in Hacac, bonded to 3 H and C; counted from free Hacac's C bonded to 3 H and C (the one at 290.88 eV in r²SCAN, 1.50 Å from its heavy neighbour); its sort is unchecked against measurements. Of its like atoms that share a line, only the one with the hole gives the shift. They differ in the gas, so a step to another member can include a change of atom.", "r²SCAN": -1.02, "RPBE": -1.22, "PBEsol": -1.1}, {"member": "bare Cu(100)", "note": "1s of C in Hacac, bonded to 3 H and C; counted from free Hacac's C bonded to 3 H and C (the one at 291.21 eV in r²SCAN, 1.49 Å from its heavy neighbour); its sort is unchecked against measurements. Of its like atoms that share a line, only the one with the hole gives the shift. They differ in the gas, so a step to another member can include a change of atom.", "r²SCAN": -1.97, "RPBE": -2.07, "PBEsol": -1.89}], "agreement": {"margin": 0.1, "all methods": {"on_each_member's_sign": {"agree": 2, "disagree": 0}, "on_each_pair's_order": {"agree": 1, "disagree": 0}}, "RPBE against r²SCAN": {"on_each_member's_sign": {"agree": 2, "disagree": 0}, "on_each_pair's_order": {"agree": 1, "disagree": 0}, "mean_difference": -0.15, "mean_absolute_difference_as_percent_of_the_mean_size": 10.0, "mean_absolute_difference_in_changes_between_members_as_percent_of_their_mean_size": 10.5}, "PBEsol against r²SCAN": {"on_each_member's_sign": {"agree": 2, "disagree": 0}, "on_each_pair's_order": {"agree": 1, "disagree": 0}, "mean_difference": 0.0, "mean_absolute_difference_as_percent_of_the_mean_size": 5.4, "mean_absolute_difference_in_changes_between_members_as_percent_of_their_mean_size": 16.8}}}, {"quantity": "shift from free Hacac's C bonded to H and 2 C, in eV", "methods_and_checks": ["Plane-wave PAW DFT in VASP 6.6.1, as the difference of total energies with and without a core hole, corrected on a surface for the hole's periodic images. Each functional takes the same structure, which r²SCAN+rVV10 in our DFT code relaxed, mostly from a learned potential's proposal. Each element's binding energies are tied to one measured line, so the functionals' agreement on their size shows little, and it's their changes between members that test them. The runs have a frozen core, and on our test molecules r²SCAN's 2p shifts of Al, Si, P and S were on average 6 to 7% larger than all-electron PySCF's, by up to 0.6 eV, and some metals' were off by as large a share or more. A small shift whose initial- and final-state parts nearly cancel can be off by a larger one. A member with unlike atoms of an element gives the sort that its note names. Unless the quantity names an element, that atom can be of another element from one member to the next, as the one that binds comes first. Outside metals each face has its own zero, its vacuum level, so a change of binding energy between faces includes that of their potentials, and spectra wouldn't show it as it stands. Members can differ in their site and coverage, and their own records have the known errors."], "members": [{"member": "bare Cu(111)", "note": "1s of C in Hacac, bonded to H and 2 C; counted from free Hacac's C bonded to H and 2 C; its sort is unchecked against measurements", "r²SCAN": -0.9, "RPBE": -1.14, "PBEsol": -0.98}, {"member": "bare Cu(100)", "note": "1s of C in Hacac, bonded to H and 2 C, and to Cu of the surface; counted from free Hacac's C bonded to H and 2 C; its sort is unchecked against measurements", "r²SCAN": -1.42, "RPBE": -1.54, "PBEsol": -1.32}], "agreement": {"margin": 0.1, "all methods": {"on_each_member's_sign": {"agree": 2, "disagree": 0}, "on_each_pair's_order": {"agree": 1, "disagree": 0}}, "RPBE against r²SCAN": {"on_each_member's_sign": {"agree": 2, "disagree": 0}, "on_each_pair's_order": {"agree": 1, "disagree": 0}, "mean_difference": -0.18, "mean_absolute_difference_as_percent_of_the_mean_size": 15.5, "mean_absolute_difference_in_changes_between_members_as_percent_of_their_mean_size": 23.1}, "PBEsol against r²SCAN": {"on_each_member's_sign": {"agree": 2, "disagree": 0}, "on_each_pair's_order": {"agree": 1, "disagree": 0}, "mean_difference": 0.01, "mean_absolute_difference_as_percent_of_the_mean_size": 7.8, "mean_absolute_difference_in_changes_between_members_as_percent_of_their_mean_size": 34.6}}}, {"quantity": "shift from the substrate's own line, of a surface atom that the species has changed, in eV", "methods_and_checks": ["Plane-wave PAW DFT in VASP 6.6.1, as the difference of total energies with and without a core hole, corrected on a surface for the hole's periodic images. Each functional takes the same structure, which r²SCAN+rVV10 in our DFT code relaxed, mostly from a learned potential's proposal. Each element's binding energies are tied to one measured line, so the functionals' agreement on their size shows little, and it's their changes between members that test them. The runs have a frozen core, and on our test molecules r²SCAN's 2p shifts of Al, Si, P and S were on average 6 to 7% larger than all-electron PySCF's, by up to 0.6 eV, and some metals' were off by as large a share or more. A small shift whose initial- and final-state parts nearly cancel can be off by a larger one. A member with unlike atoms of an element gives the sort that its note names. Unless the quantity names an element, that atom can be of another element from one member to the next, as the one that binds comes first. Outside metals each face has its own zero, its vacuum level, so a change of binding energy between faces includes that of their potentials, and spectra wouldn't show it as it stands. Members can differ in their site and coverage, and their own records have the known errors."], "members": [{"member": "bare Cu(111)", "note": "2p3/2 of surface Cu bonded to 9 Cu, and to O of the species; its sort is unchecked against measurements", "r²SCAN": -0.34, "RPBE": -0.35, "PBEsol": -0.36}, {"member": "bare Cu(100)", "note": "2p3/2 of surface Cu bonded to 8 Cu, and to O of the species; its sort is unchecked against measurements", "r²SCAN": -0.44, "RPBE": -0.44, "PBEsol": -0.43}], "agreement": {"margin": 0.1, "all methods": {"on_each_member's_sign": {"agree": 2, "disagree": 0}, "on_each_pair's_order": {"agree": 0, "disagree": 0, "too_close_to_tell": 1}}, "RPBE against r²SCAN": {"on_each_member's_sign": {"agree": 2, "disagree": 0}, "on_each_pair's_order": {"agree": 0, "disagree": 0, "too_close_to_tell": 1}, "mean_difference": -0.005, "mean_absolute_difference_as_percent_of_the_mean_size": 1.3, "mean_absolute_difference_in_changes_between_members_as_percent_of_their_mean_size": null}, "PBEsol against r²SCAN": {"on_each_member's_sign": {"agree": 2, "disagree": 0}, "on_each_pair's_order": {"agree": 0, "disagree": 0, "too_close_to_tell": 1}, "mean_difference": -0.005, "mean_absolute_difference_as_percent_of_the_mean_size": 3.8, "mean_absolute_difference_in_changes_between_members_as_percent_of_their_mean_size": null}}}]}